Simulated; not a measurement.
{"formula": "K2NaTlP2", "space_group": "Ibam", "property": "relaxed structure and formation energy", "method": {"name": "r²SCAN+rVV10", "program": "dft"}, "notes": ["A learned potential took the relaxation's first steps, and DFT finished it. No distortion of lower symmetry was looked for, except any that an order of spins or orbitals brings, so the crystal may be unstable against one.", "The values with spin–orbit coupling rest on a further run, with no atom moved. All the others leave it out.", "The hull is built from a list of measured and predicted phases of these elements, in the same method. Most of those were relaxed by a learned potential and then loosely by DFT, which in a few left the potential's cell as it was.", "Without spin–orbit coupling, which lowers free atoms of Tl, Pb, Bi and Po, the cohesive energy is too high.", "The formation energy is relative to bcc K, bcc Na, hcp Tl and black P (measured enthalpies usually start from red P or else from white P, which lies higher).", "Our list of phases has no other structure of this formula, so none was compared.", "Without spin–orbit coupling, a narrow gap in r²SCAN+rVV10 of a compound of Sb, Te, Hg or Tl can be too wide as well as too narrow."], "values": {"formation_energy_eV_per_atom": -0.415, "energy_above_hull_meV_per_atom": 29, "cohesive_energy_eV_per_atom": 2.49, "band_gap_eV": 0.97, "gap_is_direct": true, "least_direct_gap_eV": 0.97, "density_g_per_cm3": 3.69, "volume_Å3_per_atom": 27.54, "magnetic_order": "none", "formation_energy_with_spin_orbit_eV_per_atom": -0.417, "band_gap_with_spin_orbit_eV": 0.97, "least_direct_gap_with_spin_orbit_eV": 0.97, "dimensions_of_bonding": 3, "is_polar": false, "nearest_neighbours_Å": {"Tl–P": 2.71, "Na–P": 2.91, "K–P": 3.33}, "neighbours": {"K": "5 P at 3.33 to 3.58 Å, 2 Na at 3.50 Å and 2 Tl at 3.54 Å [1 more P at 4.16 Å]", "Na": "4 P at 2.91 Å and 2 Tl at 3.29 Å [NaP₄ tetrahedron, angles 103 to 116°]", "Tl": "4 P at 2.71 Å and 2 Na at 3.29 Å [TlP₄ tetrahedron, angles 103 to 114°]", "P": "2 Tl at 2.71 Å, 2 Na at 2.91 Å and 5 K at 3.33 to 3.58 Å"}, "shortest_distances_of_other_pairs_Å": {"Na–Na": 3.36, "Tl–Tl": 3.36, "K–K": 3.98}, "lowest_mixture_of_other_formulas": [{"formula": "KP", "space_group": "P2_12_12_1", "share_of_atoms": 0.524, "formation_energy_eV_per_atom": -0.561, "structure_is_from": "the Materials Project"}, {"formula": "K3Tl7", "space_group": "Cmcm", "share_of_atoms": 0.238, "formation_energy_eV_per_atom": -0.156, "structure_is_by_analogy": true}, {"formula": "Na3P", "space_group": "P6_3/mmc", "share_of_atoms": 0.177, "formation_energy_eV_per_atom": -0.464, "structure_is_from": "the Materials Project"}, {"formula": "Na5P4", "space_group": "C2/m", "share_of_atoms": 0.061, "formation_energy_eV_per_atom": -0.507, "structure_is_by_analogy": true}], "energy_above_that_mixture_meV_per_atom": 29}, "structure": {"cell": {"a": 6.574, "b": 14.949, "c": 6.725}, "sites": [["K", "8j", 0.2424, 0.1752, 0], ["Na", "4a", 0, 0, 0.25], ["Tl", "4b", 0.5, 0, 0.25], ["P", "8j", 0.2239, 0.3975, 0]], "relaxed_in": "r²SCAN+rVV10", "before_relaxation": {"source": "a calculated one from the Alexandria database", "space_group": "Ibam", "cell": {"a": 6.636, "b": 15.201, "c": 6.822}, "sites": [["K", "8j", 0.2432, 0.1763, 0], ["Na", "4a", 0, 0, 0.25], ["Tl", "4b", 0.5, 0, 0.25], ["P", "8j", 0.223, 0.3976, 0]]}}, "notes_on_the_results": {"notes": ["Through its 4 P, Na shares edges with 2 Na and 2 Tl, and corners with 4 Tl. Through its 4 P, Tl shares edges with 2 Na and 2 Tl, and corners with 4 Na. That count leaves out K.", "No moments survive from a start with parallel spins.", "The band gap is direct, at the zone-boundary point k = (0, 1, 0). Here k is in the reciprocal axes of the conventional cell."], "on_the_method": {"known_error": "On compounds with a large volume per atom in our tests, it missed measured formation enthalpies by 0.06 eV per atom and volumes by 1.7% on average. Its competing phases and elements may have used any of our builds. Put on one zero, their energies agreed within 0.13 meV per atom in nine of ten, but about one magnetic run in fifty ended in another state."}}, "run_times": {"relaxation_and_ground_state": ["The learned potential PET-MAD, first guess at the structure, which DFT may not use (12 atoms): 11 s on 4 vCPUs (Intel Xeon).", "r²SCAN+rVV10 single point, 3 runs (12 atoms): from 10 s (32 k-points) to 27 s (32 k-points, spin-polarised) on 4 vCPUs (Intel Xeon), summing to 54 s.", "r²SCAN+rVV10 relaxation (12 atoms, 72 k-points, 5 steps): 8 s on 16 vCPUs (Intel Xeon).", "r²SCAN+rVV10 single point with band energies (12 atoms, 75 k-points, bands at 90 k-points): 16 s on 16 vCPUs (Intel Xeon).", "r²SCAN+rVV10 single point with band energies (12 atoms, 75 k-points, bands at 5 k-points): 20 s on 4 vCPUs (Intel Xeon).", "r²SCAN+rVV10+SOC single point with band energies (12 atoms, 32 k-points, bands at 9 k-points): 10 s on 16 vCPUs (Intel Xeon).", "Together these used 15 vCPU-minutes."]}}